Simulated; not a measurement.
{"formula": "UTa2OS6Cl6", "space_group": "P-1", "property": "band gap", "method": {"name": "HSE06, without phonons or spin–orbit coupling", "program": "dft", "known_error": "We have no test on such magnets, and in our tests on four magnetic dioxides of actinides HSE06 missed the measured gap by 0.3 eV on average."}, "notes": ["The least direct gap is taken within one spin.", "Spin–orbit coupling, which is left out, splits a partly filled f shell, and may change this gap markedly.", "Coordinates of k are in the reciprocal axes of the conventional cell.", "The remaining notes are on the crystal's structure and ground state.", "A partly filled 5f shell has several states in r²SCAN, and a calculation can end in one that is up to 0.1 eV per atom above the lowest, with another gap and another ranking of the magnetic orders.", "The ground state's moments on uranium are the spins alone, without the orbital moments that spin–orbit coupling brings. The real moments on uranium, and their order, may be quite different, or they may vanish.", "r²SCAN puts the filled 5f levels of uranium too high and the empty ones too low, so the real gap may be much wider than r²SCAN's, as it was by 1.5 to 2 eV in our tests of three dioxides.", "r²SCAN+rVV10 can choose the wrong magnetic order, or give one to a crystal that really has none."], "caution": "The crystal's structure or ground state is in some doubt; see the notes after the results.", "values": {"band_gap_eV": 2.86, "gap_type": "indirect", "valence_top_at": "zone-boundary point k = (0, 0.5, 0)", "conduction_bottom_at": "zone-boundary point k = (0, 0, 0.5)", "least_direct_gap_eV": 2.89, "least_direct_gap_at": "zone-boundary point k = (0, 0.5, 0)", "band_gap_with_spin_orbit_eV": null}, "structure": {"cell": {"a": 6.867, "b": 9.445, "c": 12.601, "alpha": 85.01, "beta": 82.67, "gamma": 89.18}, "sites": [["U", "2i", 0.2328, 0.4077, 0.0968], ["Ta", "2i", 0.218, 0.0523, 0.224], ["Ta", "2i", 0.3511, 0.3069, 0.3638], ["O", "2i", 0.348, 0.2415, 0.2179], ["S", "2i", 0.0513, 0.8096, 0.8502], ["S", "2i", 0.0728, 0.1325, 0.4039], ["S", "2i", 0.103, 0.4782, 0.3127], ["S", "2i", 0.1703, 0.1197, 0.0382], ["S", "2i", 0.3445, 0.0356, 0.4083], ["S", "2i", 0.391, 0.544, 0.2676], ["Cl", "2i", 0.0267, 0.8512, 0.2631], ["Cl", "2i", 0.1152, 0.4274, 0.8959], ["Cl", "2i", 0.3084, 0.3497, 0.5424], ["Cl", "2i", 0.3025, 0.7007, 0.6462], ["Cl", "2i", 0.4027, 0.6608, 0.0026], ["Cl", "2i", 0.4915, 0.0623, 0.8386]], "relaxed_in": "r²SCAN+rVV10", "starting_structure": "a calculated one from the Materials Project"}, "ground_state": {"method": "r²SCAN+rVV10", "program": "dft", "energy_above_hull_meV_per_atom": 1, "band_gap_eV": 0.86, "band_gap_with_spin_orbit_eV": 0.73, "magnetic_order": "ferromagnetic", "kind_of_order_is_decided_in_this_method": false}, "notes_on_the_results": {"notes": ["Both edges belong to the majority spin.", "HSE06 with spin–orbit coupling isn't set up here for magnets. The change that the coupling makes in r²SCAN+rVV10 would leave a gap of 2.73 eV, but what it does to this partly filled shell there needn't hold in HSE06.", "The remaining notes are on the crystal's structure and ground state.", "The magnetic order is undecided, since the lowest states are too close to rank with confidence."]}, "run_times": {"this_property": ["HSE06 single point with band energies, 2 runs (32 atoms, 12 k-points, bands at 6 k-points, spin-polarised): 25 to 35 min each on 32 vCPUs (AMD EPYC).", "PBEsol+U single point, 2 runs (32 atoms, 4 k-points, spin-polarised): 36 s to 2.2 min each on 4 vCPUs (AMD EPYC).", "PBEsol+U search for the lowest filling of the orbitals (32 atoms, 4 k-points, spin-polarised, light settings): 3.3 min on 4 vCPUs (AMD EPYC).", "Together these used 32 vCPU-hours."]}}